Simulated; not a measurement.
{"formula": "Sc2CrC3", "space_group": "Pbam", "property": "a calculation that gave no result", "of": {"calculation": "a search for hops in a learned potential", "settings": {"ion": "Sc", "by": "vacancy"}}, "method": {"name": "a search for hops in a learned potential, for the crystal as relaxed in r²SCAN", "program": "UPET 0.3.1, and the DFT code"}, "notes": ["The remaining notes are on the crystal's structure and ground state.", "r²SCAN puts the magnetic metals Cr, Fe and Co too low in energy beside many of their compounds, so one that has been made can seem unstable, most of all where that element is among its competing phases.", "r²SCAN can give a metal moments that are too large, or that the real one lacks, and can choose the wrong order."], "structure": {"cell": {"a": 5.771, "b": 14.095, "c": 3.284}, "sites": [["Sc", "2a", 0, 0, 0], ["Sc", "2d", 0, 0.5, 0.5], ["Sc", "4g", 0.1242, 0.3129, 0], ["Cr", "4h", 0.2013, 0.1539, 0.5], ["C", "4g", 0.1819, 0.5919, 0], ["C", "4h", 0.1053, 0.7784, 0.5], ["C", "4h", 0.1376, 0.8825, 0.5]], "relaxed_in": "r²SCAN", "starting_structure": "a measured one from the Crystallography Open Database"}, "ground_state": {"method": "r²SCAN", "program": "dft", "energy_above_hull_meV_per_atom": 13, "magnetic_order": "ferromagnetic"}, "notes_on_the_results": {"notes": ["No barrier is given for Sc by vacancies, since the lowest path that was found between Sc's own sites needs a hop of 3.19 Å, while Cr's lie 2.77 Å from them, so that a cycle of jumps through those, which isn't tried, may be lower. So DFT had no sound path to calculate. The search ran in the learned potential PET-OMat, in a supercell of 96 atoms that repeats every 8.7 Å, with the crystal's lattice held. The vacancy and its saddles were then relaxed again in a cell of 288 atoms (13.1 Å), whose energies are given. The vacancy is lowest at Sc3. It is 0.17 eV higher at Sc2 and 0.97 eV higher at Sc1. Energies are counted from the vacancy's lowest form. The vacancy's lowest hops are one from Sc3 to Sc1, of 3.41 Å along ⟨210⟩, with its saddle at 2.26 eV; one from Sc3 to Sc2, of 3.19 Å, at 2.40 eV; one from Sc3 to Sc3, of 3.39 Å in the ab plane, at 2.83 eV; one from Sc3 to Sc3, of 3.28 Å along c, at 2.93 eV; one from Sc1 to Sc1, of 3.28 Å along c, at 3.29 eV. Of 11 candidate hops, 7 were followed to a saddle. The search dropped 4 of the 11 beforehand, for lying over about 5 eV halfway or for sliding to another resting place. As the potential relaxes them, without DFT, the hops that it followed to a saddle cross the crystal in the ac plane at 2.40 eV, which fails a check and may be far off. That figure doesn't count as a value. Every barrier, place, length and energy here, but the perfect crystal's, comes from structures that the learned potential relaxed and DFT didn't. Within one search, any second potential only recalculates the energies, with no atom moved, and its figures aren't given here."]}, "run_times": {"this_calculation": ["The learned potential PET-OMat, relaxations and nudged elastic bands for a vacancy's hops, then single points of the smaller cell in MACE-MPA-0 (95 atoms, at least 7 paths, minima and saddles relaxed again with 287 atoms): 3.1 min on 16 vCPUs (Intel Xeon)."]}}